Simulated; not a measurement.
{"material": "amorphous SiO₂/largely crystalline HfO₂ with an oxide layer of 50% Dy and 50% V", "family": "dipole layers between amorphous silica and largely crystalline hafnia", "design": {"dopant": "Dy", "codopant": "V", "share": 50}, "added_cations_1e14_per_cm2": {"Dy": 3.63, "V": 3.63}, "method": "Learned potentials made this structure. NEP89 quenched the two films, and PET-MAD relaxed them, and then, with every mass set to 25 u, melted the middle of the stack at 5000 K, held it at 3200 K for 4.5 ps, cooled it to 1400 K in 9 ps and then to 100 K, and relaxed it. r²SCAN in our DFT code at 500 eV (PAW, Γ point, dipole correction) then relaxed it for up to 12 steps, towards 0.12 eV/Å. Atoms tagged 0 stayed where the potentials put them, and those tagged 2 moved as one body. The undoped stacks' and crystalline oxides' values were calculated beforehand in our DFT code, with the same PAW files. A threshold shift is the vacuum step of a blank, which is the same stack with a layer of HfO₂, less this stack's. The learned potential is poor for open 4f shells, so it melted Y in place of Dy, and only the DFT relaxation tells the two apart. There Dy is trivalent, with its 4f electrons held in the core, so their levels are left out of the gap.", "check_against_measurements": "This method missed its check: for six elements, differences between mean shifts were 0.32 V off, where 0.25 was allowed and predicting no change gives 0.44. That supports a large change's direction, and not its size. The other quantities are unchecked. Measured with Dy alone, in other stacks: about −0.25 V from a 1 nm cap, of which an unknown share reached the interface (Van Elshocht et al., Journal of Vacuum Science and Technology B 27, 209, 2009). No measured shift was compared for V.", "limits": "There is no silicon channel, gate metal or fixed charge, and the layer was put at the interface by hand. The potentials have no explicit long-range electrostatics. PET-MAD's energies favour large dipoles more than r²SCAN's do, so it probably exaggerates differences between layers. The slab's free faces can set its gap. The melt's height is fixed by an assumed volume for each oxide, which the added thickness mostly repeats.", "note": "This is one small glass. Its step scatters from glass to glass by 0.6 to 1.2 V, depending on the layer, so only the mean of many is a prediction. A state's shares are as our DFT code divides it among the atoms, and another division would give other shares.", "caution": "Some of these results are doubtful; see the notes after them.", "zero_of_the_shifts": "The blank only adds HfO₂ to HfO₂, which should shift nothing, yet its vacuum step lies 0.26 ± 0.05 V from that of the stack with no layer, for an unknown cause. So the zero of these shifts is unsure by about that much, and those from the blank were mostly more negative than the measured ones.", "threshold_shift_of_all_cells_V": {"mean": -0.297, "standard_error": 0.083, "cells": 126, "mean_from_the_stack_with_no_layer": -0.037}, "r2SCAN": {"vacuum_step_hafnia_less_silica_eV": -1.912, "slab_gap_eV": 1.696, "highest_filled_state_shares": {"O": 0.94, "Si": 0.05, "Hf": 0.0, "Dy": 0.0, "V": 0.0}, "lowest_empty_state_shares": {"O": 0.26, "Si": 0.0, "Hf": 0.04, "Dy": 0.0, "V": 0.7}, "threshold_shift_V": 0.286, "largest_force_left_eV_per_angstrom": 0.33, "dopants": {"Dy": {"effective_coordination_number": 5.97, "oxygen_bond_angstrom": 2.311, "share_of_its_oxygens_on_Si": 0.29, "share_of_its_oxygens_on_Hf": 0.76}, "V": {"effective_coordination_number": 3.95, "oxygen_bond_angstrom": 1.74, "share_of_its_oxygens_on_Si": 0.17, "share_of_its_oxygens_on_Hf": 0.67}}, "Si_O_Si_bridges": 45, "oxygens_on_one_Si": 7, "O_O_bonds": 0}, "structure_from_the_learned_potentials": {"cell_angstrom": [10.5, 10.5, 30.0], "elements": "O Si O O O O O O O O O O O Si Si Si O O Si Si O O O O Si Si O Si Si O Si O Si O O O O Si O Si Si O O O Si O O O O O Si O O O O O O O Si O Si O Si O O Si Si Si Si O O O O Hf O O O Hf O O O Hf O O Hf O O Hf Hf O O Hf O O O O Hf O O O O Hf Hf O Hf O Hf Hf O Hf O O O Hf O O Hf O O Hf O O O Hf Hf O Hf O O O O Hf Hf O O Hf O O O O O Hf O O Dy O O O Dy O O O O O Dy O O O V O V V O Dy O O V O", "tags": "100110001110111100110010000011100110110001111101011010011110000111001100121121222111221122211111122121222221211212221121221121112212211221112221111111111111111111111111", "positions_angstrom": [[6.987, 9.059, 11.956], [8.002, 7.991, 6.382], [7.133, 3.147, 7.753], [7.831, 6.553, 9.809], [2.577, 6.193, 11.36], [8.863, 3.274, 5.845], [6.727, 7.056, 5.995], [1.797, 2.548, 8.832], [8.86, 7.815, 13.049], [2.187, 7.806, 15.946], [3.332, 8.264, 10.571], [3.029, 1.208, 6.918], [9.401, 10.331, 12.178], [5.89, 10.175, 12.327], [9.929, 3.756, 12.13], [1.874, 7.054, 14.547], [7.755, 9.486, 5.72], [6.931, 1.698, 5.496], [4.313, 3.529, 12.201], [2.083, 7.788, 11.624], [6.109, 5.636, 8.128], [7.339, 0.576, 7.856], [10.451, 3.559, 10.605], [2.779, 5.827, 8.734], [5.842, 5.8, 6.541], [6.678, 1.872, 8.623], [9.803, 2.257, 8.301], [6.895, 0.259, 6.298], [4.521, 9.07, 9.902], [0.184, 6.797, 14.369], [10.041, 6.684, 12.831], [10.271, 7.116, 8.513], [10.006, 3.238, 6.982], [0.916, 0.755, 13.113], [5.916, 3.427, 11.865], [5.298, 10.439, 6.3], [5.081, 5.861, 10.389], [7.082, 2.358, 11.684], [10.113, 4.796, 7.428], [2.876, 5.554, 7.134], [8.895, 7.682, 9.171], [7.226, 1.984, 10.126], [8.557, 2.783, 12.315], [6.681, 1.072, 12.571], [8.569, 8.975, 11.888], [0.453, 3.307, 13.291], [8.03, 8.326, 7.966], [5.172, 9.769, 13.726], [1.516, 6.285, 6.549], [1.408, 9.334, 11.409], [0.489, 0.059, 11.721], [4.183, 9.732, 8.465], [4.755, 8.788, 16.485], [0.881, 2.665, 6.333], [4.234, 6.1, 6.41], [9.121, 8.68, 10.397], [0.484, 7.161, 11.678], [4.968, 10.22, 11.001], [3.477, 5.502, 10.25], [3.01, 3.944, 6.94], [10.464, 6.344, 7.089], [6.355, 4.455, 5.726], [4.367, 0.51, 7.503], [9.404, 5.252, 12.469], [0.396, 1.014, 10.428], [6.219, 6.551, 9.474], [2.219, 2.569, 7.252], [7.271, 3.165, 6.14], [0.357, 2.356, 9.565], [5.763, 8.106, 9.48], [9.401, 7.14, 6.083], [5.075, 1.674, 8.406], [7.425, 1.874, 20.855], [9.144, 10.117, 24.076], [10.281, 9.209, 16.348], [7.562, 9.53, 17.009], [5.644, 8.654, 22.683], [9.168, 6.35, 20.379], [2.144, 0.876, 22.496], [2.145, 3.402, 22.684], [7.395, 0.91, 24.452], [7.001, 3.386, 19.519], [0.32, 2.06, 20.78], [0.364, 7.541, 20.866], [7.393, 7.535, 22.972], [3.893, 6.161, 24.444], [6.565, 9.753, 19.453], [2.286, 1.735, 14.227], [2.145, 10.119, 24.077], [3.895, 8.969, 24.504], [9.142, 0.871, 22.493], [5.359, 0.514, 20.429], [4.025, 2.059, 20.804], [7.913, 1.611, 16.324], [4.362, 4.593, 13.468], [7.211, 7.418, 20.717], [7.51, 4.846, 16.21], [3.895, 0.911, 24.447], [2.145, 8.652, 22.685], [2.26, 5.49, 14.711], [5.645, 6.128, 22.491], [2.233, 8.269, 20.204], [3.894, 2.286, 22.977], [9.144, 3.397, 22.688], [5.644, 4.87, 24.073], [7.391, 3.721, 24.503], [3.893, 7.537, 22.974], [9.55, 0.654, 20.432], [7.393, 8.969, 24.499], [3.613, 7.086, 17.312], [0.006, 4.883, 20.065], [0.396, 3.718, 24.503], [2.266, 6.379, 19.085], [5.645, 10.12, 24.076], [9.146, 8.648, 22.684], [0.392, 6.159, 24.453], [7.115, 8.12, 18.445], [0.76, 10.158, 19.965], [9.148, 6.12, 22.492], [2.239, 1.285, 20.135], [2.139, 6.125, 22.494], [3.895, 3.72, 24.502], [8.286, 10.089, 14.508], [8.761, 8.532, 15.467], [0.394, 7.532, 22.978], [2.667, 8.671, 18.323], [5.593, 6.086, 20.398], [5.456, 6.968, 18.515], [0.395, 8.968, 24.504], [7.394, 6.162, 24.444], [8.655, 0.952, 18.668], [2.144, 4.869, 24.076], [7.393, 2.284, 22.978], [4.558, 6.477, 15.42], [3.966, 7.341, 20.874], [0.395, 2.283, 22.977], [5.644, 3.403, 22.682], [5.941, 1.7, 18.577], [7.697, 6.867, 16.267], [8.886, 7.379, 18.737], [5.647, 0.877, 22.495], [9.144, 4.868, 24.076], [0.392, 0.908, 24.448], [2.648, 1.162, 18.201], [9.332, 1.431, 14.294], [7.515, 4.978, 20.566], [3.03, 0.156, 15.279], [2.424, 7.878, 13.283], [0.623, 4.122, 15.455], [8.913, 4.002, 15.189], [3.486, 5.087, 17.123], [5.546, 0.76, 16.18], [0.597, 4.796, 17.508], [2.998, 3.163, 15.53], [1.626, 10.023, 16.952], [3.566, 10.074, 20.434], [0.637, 1.804, 15.536], [5.233, 4.303, 19.455], [4.137, 4.883, 15.189], [3.619, 2.202, 12.807], [7.309, 0.743, 17.533], [1.34, 4.874, 19.001], [3.539, 3.955, 10.834], [3.948, 3.009, 17.718], [5.629, 4.089, 15.913], [7.894, 4.093, 17.943], [4.714, 10.066, 15.418], [2.288, 3.466, 19.292]]}, "structure_after_r2SCAN": {"cell_angstrom": [10.5, 10.5, 30.0], "elements": "O Si O O O O O O O O O O O Si Si Si O O Si Si O O O O Si Si O Si Si O Si O Si O O O O Si O Si Si O O O Si O O O O O Si O O O O O O O Si O Si O Si O O Si Si Si Si O O O O Hf O O O Hf O O O Hf O O Hf O O Hf Hf O O Hf O O O O Hf O O O O Hf Hf O Hf O Hf Hf O Hf O O O Hf O O Hf O O Hf O O O Hf Hf O Hf O O O O Hf Hf O O Hf O O O O O Hf O O Dy O O O Dy O O O O O Dy O O O V O V V O Dy O O V O", "tags": "100110001110111100110010000011100110110001111101011010011110000111001100121121222111221122211111122121222221211212221121221121112212211221112221111111111111111111111111", "positions_angstrom": [[6.972, 9.144, 11.751], [8.002, 7.991, 6.382], [7.133, 3.147, 7.753], [7.84, 6.564, 9.832], [2.512, 6.126, 11.31], [8.863, 3.274, 5.845], [6.727, 7.056, 5.995], [1.797, 2.548, 8.832], [8.685, 7.658, 12.841], [2.058, 7.968, 15.772], [3.417, 8.14, 10.528], [3.029, 1.208, 6.918], [9.542, 10.164, 12.235], [5.874, 10.213, 12.221], [10.004, 3.664, 12.101], [1.756, 7.172, 14.402], [7.755, 9.486, 5.72], [6.931, 1.698, 5.496], [4.411, 3.572, 12.094], [2.079, 7.748, 11.494], [6.109, 5.636, 8.128], [7.339, 0.576, 7.856], [10.498, 3.541, 10.571], [2.779, 5.827, 8.734], [5.842, 5.8, 6.541], [6.678, 1.872, 8.623], [9.803, 2.257, 8.301], [6.895, 0.259, 6.298], [4.535, 9.047, 9.868], [0.056, 7.027, 14.233], [9.986, 6.663, 12.695], [10.271, 7.116, 8.513], [10.006, 3.238, 6.982], [1.091, 0.635, 12.961], [6.038, 3.518, 11.881], [5.298, 10.439, 6.3], [5.091, 5.9, 10.402], [7.144, 2.378, 11.678], [10.113, 4.796, 7.428], [2.876, 5.554, 7.134], [8.895, 7.682, 9.171], [7.242, 1.998, 10.118], [8.648, 2.693, 12.292], [6.641, 1.104, 12.517], [8.534, 8.951, 11.814], [0.609, 3.214, 13.193], [8.03, 8.326, 7.966], [5.127, 9.751, 13.585], [1.516, 6.285, 6.549], [1.449, 9.278, 11.092], [0.567, -0.035, 11.589], [4.183, 9.732, 8.465], [4.797, 8.922, 16.336], [0.881, 2.665, 6.333], [4.234, 6.1, 6.41], [9.126, 8.748, 10.329], [0.438, 7.192, 11.581], [4.901, 10.245, 10.938], [3.495, 5.509, 10.217], [3.01, 3.944, 6.94], [10.464, 6.344, 7.089], [6.355, 4.455, 5.726], [4.367, 0.51, 7.503], [9.514, 5.167, 12.425], [0.312, 0.985, 10.382], [6.229, 6.562, 9.465], [2.219, 2.569, 7.252], [7.271, 3.165, 6.14], [0.358, 2.338, 9.536], [5.794, 8.118, 9.431], [9.401, 7.14, 6.083], [5.075, 1.674, 8.406], [7.433, 2.077, 20.511], [9.117, 10.328, 23.712], [10.207, 9.701, 15.587], [7.634, 9.706, 16.745], [5.617, 8.864, 22.319], [9.149, 6.571, 20.011], [2.117, 1.087, 22.132], [2.118, 3.612, 22.321], [7.367, 1.121, 24.088], [6.987, 3.565, 19.162], [0.277, 2.29, 20.431], [0.32, 7.775, 20.512], [7.366, 7.745, 22.609], [3.865, 6.372, 24.08], [6.547, 9.97, 19.126], [2.301, 1.869, 13.99], [2.117, 10.329, 23.714], [3.868, 9.18, 24.14], [9.115, 1.081, 22.13], [5.318, 0.725, 20.062], [3.99, 2.28, 20.441], [7.968, 1.689, 15.889], [4.282, 4.696, 13.289], [7.195, 7.621, 20.347], [7.425, 5.018, 15.903], [3.867, 1.122, 24.084], [2.117, 8.862, 22.322], [2.087, 5.593, 14.549], [5.618, 6.338, 22.127], [2.21, 8.505, 19.891], [3.867, 2.497, 22.613], [9.117, 3.607, 22.324], [5.617, 5.081, 23.709], [7.364, 3.931, 24.139], [3.865, 7.748, 22.611], [9.485, 0.912, 20.065], [7.366, 9.179, 24.136], [3.547, 7.281, 17.071], [0.016, 5.108, 19.792], [0.368, 3.928, 24.139], [2.258, 6.595, 18.808], [5.618, 10.33, 23.712], [9.118, 8.858, 22.321], [0.364, 6.37, 24.089], [7.07, 8.306, 18.144], [0.694, 10.404, 19.555], [9.12, 6.331, 22.128], [2.191, 1.511, 19.798], [2.111, 6.336, 22.13], [3.868, 3.931, 24.139], [7.968, 9.832, 14.177], [8.752, 8.462, 15.15], [0.366, 7.742, 22.614], [2.623, 8.905, 18.03], [5.567, 6.254, 20.049], [5.417, 7.128, 18.208], [0.368, 9.178, 24.14], [7.366, 6.372, 24.08], [8.618, 1.24, 18.304], [2.116, 5.08, 23.712], [7.366, 2.494, 22.614], [4.404, 6.671, 15.137], [3.948, 7.555, 20.528], [0.367, 2.493, 22.613], [5.617, 3.614, 22.318], [5.913, 1.902, 18.243], [7.57, 7.026, 16.072], [8.895, 7.627, 18.372], [5.62, 1.088, 22.132], [9.117, 5.079, 23.713], [0.365, 1.119, 24.084], [2.656, 1.353, 17.893], [9.497, 0.938, 14.208], [7.501, 5.186, 20.178], [3.057, 0.286, 15.106], [2.365, 7.946, 13.139], [0.564, 4.08, 15.354], [8.932, 4.355, 14.958], [3.396, 5.27, 16.882], [5.591, 0.892, 15.924], [0.531, 5.116, 17.246], [2.939, 3.291, 15.331], [1.529, 10.298, 16.671], [3.526, 10.288, 20.12], [0.7, 1.78, 15.448], [5.215, 4.479, 19.123], [4.02, 5.055, 14.991], [3.763, 2.216, 12.692], [7.306, 0.909, 17.145], [1.327, 5.098, 18.706], [3.631, 3.939, 10.72], [3.954, 3.191, 17.439], [5.515, 4.251, 15.701], [7.887, 4.237, 17.593], [4.713, 10.175, 15.236], [2.22, 3.644, 18.94]]}, "notes_on_the_results": {"known_limit": "Where our DFT code holds a lanthanide's 4f shell in the core, it uses pslibrary's PAW files with an added f projector. That projector was set by agreement with VASP, so a repeat in VASP isn't wholly independent. "}, "run_times": ["melt and quench of 2 cells with the learned potential PET-MAD, 64 runs (168 atoms): 2,543 to 5,725 s each on 4 vCPUs (AMD EPYC, Intel Xeon).", "r²SCAN relaxation in our DFT code, 128 runs (168 atoms): 115 to 1,198 s each on 16 vCPUs (AMD EPYC, Intel Xeon).", "HSE06 single point in our DFT code, 4 runs (168 atoms): 693 to 1,513 s each on 16 vCPUs (AMD EPYC, Intel Xeon)."]}